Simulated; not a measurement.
{"formula": "La2MgMoO6", "space_group": "P-1", "property": "electric field gradients and quadrupole couplings", "method": {"name": "r²SCAN+U (U = 2.7 eV on Mo)", "program": "dft", "known_error": "In our tests on 74 crystals, none a known magnet or with a U, 83 quadrupole couplings lay typically 10% from the measured ones, but small ones can be far off, and in four salts with nearly degenerate d orbitals Fe's Mössbauer splittings were mostly 1.6 to 3 times too large."}, "notes": ["The gradients are for atoms at rest. Vzz is the tensor's principal value of largest size. A coupling is the size of eQVzz/h, for the isotope's tabulated quadrupole moment Q (Stone, IAEA, INDC(NDS)-0833, 2021). A site's number counts its element's sites in the structure's order.", "The gradients are those of the magnetic state, whose order, uneven filling of the orbitals or slight distortion can give a site a gradient or an asymmetry that the structure's symmetry forbids. Where it makes a site's atoms differ, the largest is given. An NQR line leaves out the hyperfine field of that order, which would split it.", "The remaining notes are on the crystal's structure and ground state.", "The gap in r²SCAN+U may be too narrow, but a U on Mo or W can also open a gap in a crystal that is really a metal.", "r²SCAN+U can choose the wrong magnetic order, or give one to a crystal that really has none.", "With a U, an order of the d orbitals can distort a crystal far more than it really does."], "caution": "Some of these results are doubtful; see the notes after them.", "values": {"sites": {"La": {"Vzz_1e21_V_per_m2": -12.9, "asymmetry": 0.67, "Vzz_axis": "towards a neighbouring O", "isotope": "139La", "quadrupole_coupling_size_MHz": 64.4, "highest_NQR_line_MHz": 13.1}, "Mg": {"Vzz_1e21_V_per_m2": 0.6, "asymmetry": 0.81, "isotope": "25Mg", "quadrupole_coupling_size_MHz": 2.9, "highest_NQR_line_MHz": 0.793}, "Mo": {"Vzz_1e21_V_per_m2": -10.3, "asymmetry": 0.13, "isotope": "95Mo", "quadrupole_coupling_size_MHz": 5.5, "highest_NQR_line_MHz": 1.64}, "O1": {"Vzz_1e21_V_per_m2": -1.98, "asymmetry": 0.18, "isotope": "17O", "quadrupole_coupling_size_MHz": 1.22, "highest_NQR_line_MHz": 0.365}, "O2": {"Vzz_1e21_V_per_m2": 2.46, "asymmetry": 0.25, "isotope": "17O", "quadrupole_coupling_size_MHz": 1.52, "highest_NQR_line_MHz": 0.452}, "O3": {"Vzz_1e21_V_per_m2": -2.21, "asymmetry": 0.36, "isotope": "17O", "quadrupole_coupling_size_MHz": 1.37, "highest_NQR_line_MHz": 0.4}}}, "structure": {"cell": {"a": 5.598, "b": 5.604, "c": 5.607, "alpha": 119.79, "beta": 118.8, "gamma": 90.17}, "sites": [["La", "2i", 0.2357, 0.7377, 0.4898], ["Mg", "1a", 0, 0, 0], ["Mo", "1e", 0.5, 0.5, 0], ["O", "2i", 0.1912, 0.3008, 0.9862], ["O", "2i", 0.1987, 0.3063, 0.4966], ["O", "2i", 0.3488, 0.8392, 0.0887]], "relaxed_in": "r²SCAN+U (U = 2.7 eV on Mo)", "starting_structure": "a calculated one from the Materials Project"}, "ground_state": {"method": "r²SCAN+U", "program": "dft", "energy_above_hull_meV_per_atom": 0, "magnetic_order": "antiferromagnetic"}, "notes_on_the_results": {"notes": ["Where the asymmetry is near 1, Vzz's sign and axis say little.", "The remaining notes are on the crystal's structure and ground state.", "The crystal's relaxation began in space group R-3 with 10 atoms in the primitive cell, and didn't keep that symmetry.", "Learned potentials relaxed some other structures of this formula and put them higher, and DFT didn't calculate them, so one may still be lower.", "The electrons with a U may settle in several states, and this is the lowest that a search found in this cell."]}, "run_times": {"this_property": ["r²SCAN+U single point with electric field gradients (20 atoms, 196 k-points, spin-polarised): 69 s on 16 vCPUs (AMD EPYC)."]}}